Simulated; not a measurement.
{"material": "Ni(111) on PtCoO₂(01−12) (delafossite structure)", "family": "metal films on metallic oxides", "design": {"metal": "Ni(111)", "substrate": "PtCoO2(01-12)"}, "interface": "Ni(111) on PtCoO₂(01−12) (delafossite structure)", "metal_structure": "fcc", "model": "A clean film on a clean face, at 0 K. It is strained to a common cell with at least six of its atoms to a layer, and never to a smaller one or a multiple of that, even where the two lattices match, so it usually meets the face at many different sites. The work of adhesion is the work to part them, or twice the metal's surface energy if that is less. The contact angle follows from it by the Young–Dupré equation.", "method": "r²SCAN+rVV10 with PAW at 450 eV, in the DFT code. The learned potential PET-MAD searched for the face's reconstruction and the film's placing, and DFT relaxed the lowest that it found, with the ceramic's lower half held and the film's outer layers rigid. There is no dipole correction. Each material's crystal and surface energy, and an insulator's band edges, were calculated once beforehand, and aren't among this design's timed runs.", "check_against_measurements": {"summary": "No measurement of wetting was found for these crystals, so the values are unchecked. On insulating oxides and halides, the same method's changes were 0.73 J/m² off, against 0.84 for predicting none.", "properties": {}}, "warnings": ["The pair was screened for reactions by a potential with no spin, which can miss this metal's."], "caution": "Some of these results are doubtful; see the notes after them.", "work_of_adhesion_J_per_m2": 2.77, "work_to_part_J_per_m2": 2.77, "work_to_part_before_sides_relax_J_per_m2": 2.96, "work_to_part_by_PET_MAD_J_per_m2": 2.45, "given_back_as_sides_relax_J_per_m2": {"film": 0.06, "ceramic": 0.13}, "contact_angle_degrees": 83, "metal_surface_energy_J_per_m2": 2.47, "ceramic_surface_energy_mean_of_both_faces_J_per_m2": 1.89, "first_layer_above_highest_ceramic_atom_angstrom": 1.76, "first_layer_to_nearest_ceramic_atom": {"Ni–O": {"least_angstrom": 1.87, "mean_angstrom": 2.54, "film_atoms": 13, "film_atoms_near_the_least": 4, "near_means_within_angstrom": 0.35}, "Ni–Co": {"least_angstrom": 2.38, "mean_angstrom": 2.98, "film_atoms": 13, "film_atoms_near_the_least": 4, "near_means_within_angstrom": 0.35}, "Ni–Pt": {"least_angstrom": 2.53, "mean_angstrom": 3.01, "film_atoms": 13, "film_atoms_near_the_least": 7, "near_means_within_angstrom": 0.35}}, "in_the_top_angstrom_of_a_cell_of_the_bare_face": "1 O, 1 Co and 1 Pt", "area_angstrom2": 69.0, "film_principal_strains": [0.0455, -0.0237], "angle_as_laid_between_film_shortest_in_plane_bond_and_face_shortest_repeat_degrees": 11.2, "k_mesh": [4, 3, 1], "crystals": ["PtCoO₂ is indexed in R-3m, with a = 2.811 Å, c = 17.763 Å, as DFT relaxed it. It started from the Materials Project's entry mp-19210, which PET-MAD relaxed first."], "structure_relaxed_by_PET_MAD": {"cell_angstrom": [[2.811, 6.14, 0.0], [-8.434, 6.14, 0.0], [0.0, 0.0, 26.806]], "elements": ["O", "O", "O", "O", "Co", "Co", "Co", "Co", "Pt", "Pt", "Pt", "Pt", "O", "O", "O", "O", "O", "O", "O", "O", "Co", "Co", "Co", "Co", "Pt", "Pt", "Pt", "Pt", "O", "O", "O", "O", "O", "O", "O", "O", "Co", "Co", "Co", "Co", "Pt", "Pt", "Pt", "Pt", "O", "O", "O", "O", "O", "O", "O", "O", "Co", "Co", "Co", "Co", "Pt", "Pt", "Pt", "Pt", "O", "O", "O", "O", "Ni", "Ni", "Ni", "Ni", "Ni", "Ni", "Ni", "Ni", "Ni", "Ni", "Ni", "Ni", "Ni", "Ni", "Ni", "Ni", "Ni", "Ni", "Ni", "Ni", "Ni", "Ni", "Ni", "Ni", "Ni", "Ni", "Ni", "Ni", "Ni", "Ni", "Ni", "Ni", "Ni", "Ni", "Ni", "Ni", "Ni", "Ni", "Ni", "Ni", "Ni", "Ni", "Ni", "Ni", "Ni", "Ni", "Ni", "Ni", "Ni", "Ni", "Ni", "Ni"], "positions_angstrom": [[-5.624, 9.327, 5.5], [-2.812, 9.327, 5.5], [-0.001, 3.188, 5.5], [-2.812, 3.188, 5.5], [-4.218, 10.397, 6.016], [-4.218, 4.258, 6.016], [1.405, 4.258, 6.016], [-1.407, 4.258, 6.016], [-5.624, 7.451, 6.072], [-2.812, 7.451, 6.072], [-0.001, 1.312, 6.072], [-0.001, 7.451, 6.072], [-5.623, 11.619, 6.495], [-5.623, 5.479, 6.495], [-0.001, 5.479, 6.495], [-2.812, 5.479, 6.495], [-4.217, 9.992, 7.828], [-4.217, 3.852, 7.828], [1.406, 3.852, 7.828], [-1.406, 3.852, 7.828], [-5.623, 11.143, 8.325], [-5.623, 5.004, 8.325], [0.0, 5.004, 8.325], [-2.811, 5.004, 8.325], [-4.217, 8.072, 8.358], [-1.405, 8.072, 8.358], [-7.028, 8.072, 8.358], [-1.405, 1.933, 8.358], [-4.217, 6.148, 8.867], [-1.406, 6.148, 8.867], [-7.028, 6.148, 8.867], [1.406, 6.148, 8.867], [-5.628, 10.645, 10.159], [-5.626, 4.497, 10.158], [-0.0, 4.514, 10.161], [-2.81, 4.506, 10.161], [-7.034, 5.641, 10.693], [-4.223, 5.633, 10.692], [1.403, 5.653, 10.7], [-1.404, 5.647, 10.699], [-5.622, 8.708, 10.667], [-2.811, 8.704, 10.681], [0.0, 2.577, 10.666], [-2.817, 2.574, 10.684], [-5.627, 6.778, 11.213], [-2.818, 6.774, 11.226], [0.0, 0.654, 11.206], [-0.003, 6.793, 11.229], [-7.043, 5.127, 12.532], [-4.242, 5.104, 12.526], [1.411, 5.16, 12.543], [-1.398, 5.145, 12.534], [-5.643, 6.265, 13.081], [-2.838, 6.257, 13.073], [0.001, 0.154, 13.094], [0.0, 6.29, 13.118], [-4.213, 9.333, 13.014], [-4.239, 3.185, 13.074], [1.432, 3.226, 13.004], [-1.398, 3.225, 13.024], [-4.245, 7.396, 13.518], [-1.45, 7.371, 13.607], [-7.021, 7.435, 13.523], [-1.381, 1.306, 13.581], [-9.454, 17.157, 15.269], [-10.093, 19.505, 15.343], [-6.55, 14.178, 15.327], [-7.112, 16.632, 15.347], [-7.658, 19.061, 15.325], [-11.235, 15.352, 15.323], [-3.413, 11.472, 15.342], [-4.116, 13.77, 15.355], [-4.786, 16.144, 15.354], [-8.182, 12.293, 15.476], [-8.842, 14.845, 15.419], [-5.224, 9.595, 15.318], [-5.806, 11.867, 15.416], [-9.929, 15.805, 17.338], [-10.551, 18.151, 17.31], [-6.877, 12.92, 17.375], [-7.538, 15.299, 17.35], [-8.184, 17.694, 17.289], [-8.824, 20.045, 17.327], [-3.888, 10.1, 17.326], [-4.498, 12.451, 17.354], [-5.184, 14.788, 17.316], [-5.829, 17.148, 17.37], [-9.256, 13.421, 17.361], [-2.79, 14.343, 17.323], [-6.269, 10.538, 17.35], [-10.333, 14.408, 19.305], [-10.981, 16.77, 19.305], [-7.305, 11.575, 19.305], [-7.954, 13.936, 19.305], [-8.602, 16.297, 19.305], [-9.251, 18.659, 19.305], [-4.277, 8.741, 19.305], [-4.926, 11.102, 19.305], [-5.575, 13.464, 19.305], [-6.224, 15.825, 19.305], [-6.872, 18.186, 19.305], [-3.196, 12.991, 19.305], [-3.845, 15.353, 19.305], [-9.612, 17.242, 21.306], [-10.26, 19.603, 21.306], [-6.584, 14.408, 21.306], [-7.233, 16.77, 21.306], [-7.882, 19.131, 21.306], [-11.342, 15.353, 21.306], [-3.556, 11.574, 21.306], [-4.205, 13.936, 21.306], [-4.854, 16.297, 21.306], [-8.314, 12.519, 21.306], [-8.963, 14.88, 21.306], [-5.286, 9.685, 21.306], [-5.935, 12.047, 21.306]]}, "structure_relaxed_by_DFT": {"cell_angstrom": [[2.811, 6.14, 0.0], [-8.434, 6.14, 0.0], [0.0, 0.0, 26.806]], "elements": ["O", "O", "O", "O", "Co", "Co", "Co", "Co", "Pt", "Pt", "Pt", "Pt", "O", "O", "O", "O", "O", "O", "O", "O", "Co", "Co", "Co", "Co", "Pt", "Pt", "Pt", "Pt", "O", "O", "O", "O", "O", "O", "O", "O", "Co", "Co", "Co", "Co", "Pt", "Pt", "Pt", "Pt", "O", "O", "O", "O", "O", "O", "O", "O", "Co", "Co", "Co", "Co", "Pt", "Pt", "Pt", "Pt", "O", "O", "O", "O", "Ni", "Ni", "Ni", "Ni", "Ni", "Ni", "Ni", "Ni", "Ni", "Ni", "Ni", "Ni", "Ni", "Ni", "Ni", "Ni", "Ni", "Ni", "Ni", "Ni", "Ni", "Ni", "Ni", "Ni", "Ni", "Ni", "Ni", "Ni", "Ni", "Ni", "Ni", "Ni", "Ni", "Ni", "Ni", "Ni", "Ni", "Ni", "Ni", "Ni", "Ni", "Ni", "Ni", "Ni", "Ni", "Ni", "Ni", "Ni", "Ni", "Ni", "Ni", "Ni"], "positions_angstrom": [[-5.624, 9.327, 5.5], [-2.812, 9.327, 5.5], [-0.001, 3.188, 5.5], [-2.812, 3.188, 5.5], [-4.218, 10.397, 6.016], [-4.218, 4.258, 6.016], [1.405, 4.258, 6.016], [-1.407, 4.258, 6.016], [-5.624, 7.451, 6.072], [-2.812, 7.451, 6.072], [-0.001, 1.312, 6.072], [-0.001, 7.451, 6.072], [-5.623, 11.619, 6.495], [-5.623, 5.479, 6.495], [-0.001, 5.479, 6.495], [-2.812, 5.479, 6.495], [-4.217, 9.992, 7.828], [-4.217, 3.852, 7.828], [1.406, 3.852, 7.828], [-1.406, 3.852, 7.828], [-5.623, 11.143, 8.325], [-5.623, 5.004, 8.325], [0.0, 5.004, 8.325], [-2.811, 5.004, 8.325], [-4.217, 8.072, 8.358], [-1.405, 8.072, 8.358], [-7.028, 8.072, 8.358], [-1.405, 1.933, 8.358], [-4.217, 6.148, 8.867], [-1.406, 6.148, 8.867], [-7.028, 6.148, 8.867], [1.406, 6.148, 8.867], [-5.628, 10.643, 10.161], [-5.628, 4.495, 10.16], [-0.002, 4.511, 10.163], [-2.814, 4.504, 10.162], [-7.036, 5.646, 10.695], [-4.226, 5.637, 10.692], [1.401, 5.659, 10.701], [-1.406, 5.653, 10.698], [-5.623, 8.711, 10.672], [-2.812, 8.706, 10.682], [-0.002, 2.581, 10.675], [-2.819, 2.576, 10.68], [-5.63, 6.786, 11.202], [-2.822, 6.785, 11.212], [-0.002, 0.661, 11.198], [-0.005, 6.804, 11.212], [-7.047, 5.14, 12.518], [-4.247, 5.115, 12.516], [1.404, 5.172, 12.527], [-1.412, 5.155, 12.518], [-5.648, 6.276, 13.07], [-2.848, 6.263, 13.062], [-0.001, 0.161, 13.084], [-0.01, 6.286, 13.112], [-4.226, 9.337, 12.99], [-4.246, 3.184, 13.047], [1.42, 3.23, 12.984], [-1.409, 3.224, 13.003], [-4.252, 7.407, 13.508], [-1.461, 7.38, 13.605], [-7.023, 7.447, 13.509], [-1.384, 1.314, 13.576], [-9.505, 17.143, 15.279], [-10.104, 19.511, 15.359], [-6.554, 14.224, 15.345], [-7.134, 16.666, 15.344], [-7.683, 19.062, 15.354], [-11.245, 15.351, 15.321], [-3.455, 11.473, 15.341], [-4.129, 13.787, 15.37], [-4.791, 16.182, 15.354], [-8.192, 12.345, 15.479], [-8.855, 14.861, 15.4], [-5.228, 9.61, 15.312], [-5.832, 11.887, 15.424], [-9.931, 15.779, 17.344], [-10.567, 18.135, 17.317], [-6.867, 12.934, 17.379], [-7.535, 15.3, 17.348], [-8.192, 17.68, 17.283], [-8.825, 20.032, 17.334], [-3.89, 10.093, 17.32], [-4.498, 12.455, 17.359], [-5.172, 14.804, 17.329], [-5.828, 17.159, 17.361], [-9.251, 13.419, 17.365], [-2.782, 14.348, 17.326], [-6.27, 10.544, 17.347], [-10.316, 14.392, 19.321], [-10.965, 16.753, 19.321], [-7.288, 11.558, 19.321], [-7.937, 13.92, 19.321], [-8.586, 16.281, 19.321], [-9.235, 18.642, 19.321], [-4.261, 8.724, 19.321], [-4.91, 11.086, 19.321], [-5.558, 13.447, 19.321], [-6.207, 15.809, 19.321], [-6.856, 18.17, 19.321], [-3.18, 12.975, 19.321], [-3.828, 15.336, 19.321], [-9.595, 17.225, 21.322], [-10.244, 19.587, 21.322], [-6.568, 14.392, 21.322], [-7.216, 16.753, 21.322], [-7.865, 19.114, 21.322], [-11.325, 15.336, 21.322], [-3.54, 11.558, 21.322], [-4.189, 13.92, 21.322], [-4.838, 16.281, 21.322], [-8.298, 12.503, 21.322], [-8.946, 14.864, 21.322], [-5.27, 9.669, 21.322], [-5.919, 12.03, 21.322]]}, "notes_on_the_results": {"known_limit": "There is no Hubbard U, and no spin unless the metal is a magnet, so the oxide's metal ions at the cut face may be poorly described. ", "warnings": ["Some of the ceramic's atoms have moments in the joined cell, so its bare slab was relaxed with spin too, from those moments. That lowered it by 0.07 J/m², with moments that ended at up to 0.06 μB. The work to part allows for this, though only roughly, since the two cells' moments needn't be arranged alike. The ceramic's surface energy doesn't."]}, "run_times": ["search of a film's placings with PET-MAD (116 atoms): 54 s on 16 vCPUs (Intel Xeon).", "r²SCAN+rVV10 relaxation of a slab (116 atoms): 1,323 s on 60 vCPUs (AMD EPYC).", "r²SCAN+rVV10 relaxation of a slab, 5 runs (52 to 64 atoms): 50 to 2,409 s each on 16 vCPUs (AMD EPYC, Intel Xeon)."]}